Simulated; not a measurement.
{"formula": "SnGeS3", "space_group": "P2_1/c", "property": "an insulator's gap by GW with its levels iterated, and r²SCAN's screening held", "method": {"name": "evGW₀, starting from the crystal as relaxed in r²SCAN+rVV10", "program": "VASP 6.6.1; our DFT code", "as_run": ["evGW₀, by VASP on top of our DFT code's G₀W₀, on the structure that r²SCAN+rVV10 relaxed in our DFT code, without spin–orbit coupling or phonons. The levels in G are iterated, while the orbitals and the screening stay r²SCAN's."], "by_quantity": ["band gap, least direct gap: evGW₀"], "in_general": "The quasiparticle levels are put back into the Green's function until they reproduce themselves, while the orbitals and the screening stay r²SCAN's. That suits s and p semiconductors, and fails where r²SCAN's bands are poor. Spin–orbit coupling and phonons are left out. On nine simple solids it missed measured gaps, with phonons' effect removed, by 0.1 eV on average and 0.4 at worst. Our DFT code calculates the first step and VASP the further cycles. Our own scripts extrapolate the first step in plane waves and k-points, add the cycles' change, and interpolate onto denser bands."}, "notes": ["evGW₀, by VASP on top of our DFT code's G₀W₀, on the structure that r²SCAN+rVV10 relaxed in our DFT code, without spin–orbit coupling or phonons. The levels in G are iterated, while the orbitals and the screening stay r²SCAN's."], "structure": {"cell": {"a": 7.312, "b": 10.14, "c": 6.849, "beta": 105.2}, "sites": [["Sn", "4e", 0.1234, 0.0802, 0.2743], ["Ge", "4e", 0.3177, 0.7093, 0.4966], ["S", "4e", 0.0529, 0.6769, 0.9196], ["S", "4e", 0.2225, 0.5054, 0.415], ["S", "4e", 0.4907, 0.2159, 0.6873]], "relaxed_in": "r²SCAN+rVV10", "starting_structure": "a measured one from the Crystallography Open Database"}, "values": {"band_gap_by_evGW₀_in_eV": 2.66, "least_direct_gap_by_evGW₀_in_eV": 2.82}, "notes_on_the_results": {"notes": ["Band gap by evGW₀: 2.66 eV, indirect, from the zone-boundary point k = (0.5, 0, 0) to Γ. The least direct gap is 2.82 eV, at a point near k = (0.31, 0, 0.03). Here k is in the reciprocal axes of the conventional cell.", "Between the two edge states r²SCAN gives a gap of 1.81 eV, one step of GW from it gives 2.54 and evGW₀ gives 2.66.", "One step keeps only the share Z of the correction, 0.77 at the top and 0.78 at the bottom, and iterating the levels restores part of the rest.", "Convergence: the first step is our DFT code's, extrapolated in its k-mesh and basis, with a remainder that is fitted to higher cutoffs in small cells. What the cycles add to it is VASP's, on 4 k-points with the screening cut off at 100 eV. The numerical error is about ±0.08 eV, its largest part from the first step's extrapolations.", "Spin–orbit coupling changes r²SCAN's gap by under 0.02 eV, which isn't included."], "on_the_method": {"caveats": ["The numerical error is about ±0.08 eV, its largest part from the first step's extrapolations."], "uncertainty_of_the_calculation": {"band gap": "0.08 eV"}}}, "run_times": {"this_calculation": ["Our DFT code, G₀W₀@r²SCAN quasiparticle energies with their ground state, 3 runs (20 atoms): from 22 s (2×2×2 k-mesh, 1,205 bands, 100 eV screening cutoff) to 46 s (2 k-points, 2,467 bands, 165 eV screening cutoff) on 16 vCPUs (AMD EPYC), summing to 1.7 min.", "Our DFT code, G₀W₀@r²SCAN quasiparticle energies with their ground state, 2 runs (20 atoms, 2 k-points): 37 s (1,205 bands, 100 eV screening cutoff) and 1.7 min (1,305 bands, 105 eV screening cutoff) on 4 vCPUs (Intel Xeon).", "Our DFT code, G₀W₀@r²SCAN quasiparticle energies with their ground state (20 atoms, 2 k-points, 4,773 bands, 260 eV screening cutoff): 57 s on 60 vCPUs (AMD EPYC).", "Our DFT code, r²SCAN+rVV10 single point with band energies (20 atoms, 20 k-points, bands at 5 k-points): 8 s on 4 vCPUs (AMD EPYC).", "Our DFT code, r²SCAN single point (20 atoms, 20 k-points): 8 s on 4 vCPUs (AMD EPYC).", "Our DFT code, r²SCAN single point (20 atoms, 90 k-points): 15 s on 16 vCPUs (AMD EPYC).", "Our DFT code, r²SCAN single point with band energies, 2 runs (20 atoms, 20 k-points): 9 s (bands at 30 k-points) and 16 s (bands at 78 k-points) on 16 vCPUs (AMD EPYC).", "Our DFT code, r²SCAN single point with band energies (20 atoms, 20 k-points, bands at 10 k-points): 10 s on 4 vCPUs (AMD EPYC).", "Our DFT code, r²SCAN+SOC single point with band energies (20 atoms, 20 k-points, with a search for the band edges over many further k-points): 20 s on 16 vCPUs (AMD EPYC)."]}}